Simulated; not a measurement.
{"step": "BH3* → BH2* + H*", "covered_by": "acac*, 3 in the cell, or 1.9 a nm²", "abbreviations": {"acac": "acetylacetonate, C5H7O2"}, "face": "Rh(111)", "about": "Part of a network of reactions for the thermal atomic layer deposition of Rh on itself. The slab was cut from the crystal at rev-vdW-DF2's lattice (a = 3.811 Å), and is 6.6 Å thick, with its lowest 50% of atoms held. In rev-vdW-DF2's tests of this slab with Cl, CO and an adatom, a finer k-mesh than the energies' moved an energy of adsorption by up to 0.01 eV (0.6%), a wider cell (where the site was the same) by 0.04 eV (2.1%), and more held layers by 0.06 eV (3.0%), where the percentages are of those energies' mean size. The clean slab has no moment in rev-vdW-DF2, but r²SCAN+rVV10 has a magnetic state that is 3 meV an atom lower, which isn't used.", "method": "Plane-wave PAW DFT in our DFT code. rev-vdW-DF2 made the structures and vibrations, from starts that learned potentials proposed, and r²SCAN+rVV10, optB88-vdW and RPBE are single points on those structures. optB88-vdW is close kin to rev-vdW-DF2, so their agreement shows little. RPBE has no dispersion, so it binds large fragments too weakly, to the slab and to each other. A star marks what is adsorbed. Energies are electronic, with no zero-point energy unless they say so. PET-MAD ran with D3 dispersion. The slab is Rh100, with its lowest 50 atoms held, in a cell of 1.57 nm² by 25 Å, with a dipole correction. Its k-mesh is 2×2 shifted for structures and 3×3 for energies, which are extrapolated from a Gaussian smearing of 0.2 eV. Each energy had a search for lower electronic states. rev-vdW-DF2's also tested for a magnet, and the other methods have spin only where it found one. In a bond or a structure the slab's atoms are marked (s) and the layer's (l), and z is from the slab's highest atom under the layer alone. Atoms count as bonded within 1.22 times the sum of their covalent radii plus 0.1 Å, and hollows of different stacking aren't told apart. Wavenumbers are with the slab held still, so by the reduced mass the stretch of a bond to one of its atoms is too low, by up to about half where that atom is much the lighter. The layer is held still too, so the stretch of a heavy atom's bond to one of its light atoms can be several times too low. The layer's copies are spectators, and whatever the equation names is added to them. Every structure has that same count, which stay whole on the slab but are arranged anew, and its energy is taken against the layer alone, as its own search arranged it, which needn't be the lowest way. What is added can squeeze the spectators into the rest of a small cell, which can cost more than on a wide face at this coverage. Only a metal atom that is added, bare or in a complex, may bond to spectators, and not if one of its ligands is their like. Any other bond to one counts as another species, and so as another step. Whether such a layer would form, or last at a process's temperature, isn't tested here. Each reactant and product is at its lowest found, in a cell of its own with the whole layer.", "the_layer_alone_in_rev-vdW-DF2": {"copies_by_their_bonds": {"C to 1 Rh (×3); O to 1 Rh; O to 2 Rh": 3}}, "search": "The learned potential PET-MAD began 18 scans and 40 guesses with the bonds half made, tried tops in 64 further arrangements of the spectators, and refined the lowest. DFT tried 3 of its lowest paths, and a lower one may exist. Moves between sites, of the spectators too, are taken to be faster than the step.", "known_errors": ["Against 15 barriers of small molecules on Ru, Rh, Ir and NiAl, derived from measurements (three are those of functionals that match molecular beams, one of them RPBE), the mean absolute error was 0.41 eV (46% of the mean size) in rev-vdW-DF2, 0.50 (55%) in r²SCAN+rVV10, 0.35 (39%) in optB88-vdW and 0.16 (18%) in RPBE. On average rev-vdW-DF2 put the 7 from the gas 0.56 eV (77%) too low, the 5 splittings on the surface 0.29 eV (31%) too low and the 3 recombinations 0.28 eV (22%) too high. In rev-vdW-DF2, 29 differences between them of over 0.2 eV (0.87 on average) were 58% off, and 86% had the right sign. So rev-vdW-DF2 missed our pass mark (0.2 eV and 25%, with differences under 50% off and 85% right in sign). RPBE met it. Trends between faces are barely tested. No measured case had a halogen, a precursor or a large ligand, or was on Mo or a silicide.", "That check is of clean faces. Among spectators only two values were checked, water's binding among O on Ru and CO's barrier to burning among O on Rh (with 0.44 of a layer, against the measured 0.5), and the mean absolute error was 0.18 eV (20% of the mean size) in rev-vdW-DF2, 0.33 (37%) in r²SCAN+rVV10, 0.18 (21%) in optB88-vdW and 0.27 (30%) in RPBE. These are too few for a pass.", "A lower arrangement may exist. A fragment that is no step's reactant has seldom had such a start.", "Of 161 random states and tops on covered faces, a search twice as long from another seed found one lower by over 0.1 eV for 29 (18%), by 1.12 eV at most, and only a higher one for 25. It found one for 1 of the 2 that had none.", "In 14 random cases with no spin in the narrower cells, VASP's r²SCAN+rVV10 gave the saddles' heights over their two ends within 0.008 eV of this program's on average (1.0% of their mean size), and 0.04 eV at worst."], "outcome": "The top is a saddle that was converged on DFT's forces, with a negative curvature along its mode. DFT relaxations from its two sides gave the structures before and after it. Those could stop at 0.05 eV/Å, so either may be a shelf and no true minimum.", "top_above_the_reactants_eV": {"covered": {"rev-vdW-DF2": 0.09, "r²SCAN+rVV10": 0.06, "optB88-vdW": 0.1, "RPBE": 0.15, "range": "0.09 eV, of values near zero (0.04 eV without RPBE)"}, "clean": {"rev-vdW-DF2": 0.1, "r²SCAN+rVV10": 0.12, "optB88-vdW": 0.07, "RPBE": 0.03}}, "top_above_the_free_molecule_eV": {"covered": {"rev-vdW-DF2": -2.46, "r²SCAN+rVV10": -2.79, "optB88-vdW": -2.26, "RPBE": -1.67, "range": "1.12 eV, 49% of their mean size (0.53 eV without RPBE)", "signs": "agree"}, "clean": {"rev-vdW-DF2": -2.59, "r²SCAN+rVV10": -2.93, "optB88-vdW": -2.37, "RPBE": -2.0}}, "top_above_the_products_eV": {"covered": {"rev-vdW-DF2": 0.18, "r²SCAN+rVV10": 0.18, "optB88-vdW": 0.16, "RPBE": 0.26, "range": "0.10 eV, 51% of their mean size (0.02 eV without RPBE)"}, "clean": {"rev-vdW-DF2": 0.22, "r²SCAN+rVV10": 0.23, "optB88-vdW": 0.2, "RPBE": 0.2}}, "reaction_energy_eV": {"covered": {"rev-vdW-DF2": -0.1, "r²SCAN+rVV10": -0.12, "optB88-vdW": -0.06, "RPBE": -0.1, "range": "0.06 eV, of values near zero (0.06 eV without RPBE)", "signs": "agree"}, "clean": {"rev-vdW-DF2": -0.12, "r²SCAN+rVV10": -0.12, "optB88-vdW": -0.13, "RPBE": -0.17}}, "rise_of_the_top_from_the_clean_face_eV": {"rev-vdW-DF2": 0.13, "r²SCAN+rVV10": 0.14, "optB88-vdW": 0.11, "RPBE": 0.33, "range": "0.22 eV, 124% of their mean size (0.03 eV without RPBE)", "signs": "agree"}, "rates": {"about": "By transition-state theory, at kT/h over the highest in free energy of the top and the two sides, with no tunnelling, diffusion or count of equivalent paths. Where two fragments meet, a constant is per site, and is to be multiplied by both coverages. The adsorbate's atoms vibrate harmonically on a rigid slab, with imaginary modes and those under 50 cm⁻¹ raised to that, which understates the entropy of what is loosely bound. They leave out the layer's own vibrations and the entropy of its arrangements.", "°C": [200, 300, 400], "forward": {"rev-vdW-DF2_zero_point_change_to_the_top_eV": -0.06, "rev-vdW-DF2_prefactor_over_the_top_at_300_°C_per_s": "1.9e+13", "log10_rate_constant_per_s": {"rev-vdW-DF2": [12.9, 13.0, 13.1], "r²SCAN+rVV10": [13.0, 13.1, 13.1], "optB88-vdW": [12.7, 12.9, 13.0], "RPBE": [12.2, 12.4, 12.6], "range": [0.8, 0.7, 0.5], "range_without_RPBE": [0.3, 0.2, 0.1]}}, "backward": {"rev-vdW-DF2_zero_point_change_to_the_top_eV": 0.0, "rev-vdW-DF2_prefactor_over_the_top_at_300_°C_per_s": "1.2e+13", "log10_rate_constant_per_s": {"rev-vdW-DF2": [11.1, 11.5, 11.7], "r²SCAN+rVV10": [11.0, 11.3, 11.6], "optB88-vdW": [11.3, 11.7, 12.0], "RPBE": [10.3, 10.8, 11.2], "range": [1.0, 0.9, 0.8], "range_without_RPBE": [0.3, 0.4, 0.4]}}, "from_the_gas": {"about": "Of an ideal gas that is trapped at every collision, and then either leaves or takes this step, on 15 sites a nm². It assumes a free way to where the path begins, which may be a ready hole in the layer, so the real chance may be orders of magnitude lower.", "collisions_per_site_and_s_at_10_Pa": [22000.0, 20000.0, 18000.0], "log10_chance_per_collision_if_the_way_in_is_free": {"rev-vdW-DF2": [0.0, 0.0, 0.0], "r²SCAN+rVV10": [0.0, 0.0, 0.0], "optB88-vdW": [0.0, 0.0, 0.0], "RPBE": [0.0, 0.0, 0.0], "range": [0.0, 0.0, 0.0], "range_without_RPBE": [0.0, 0.0, 0.0]}}}, "in_rev-vdW-DF2": {"apart": {"BH3*": "B to 3 Rh; H to 1 Rh (×3)", "BH2*": "B to 3 Rh; H to 1 Rh", "H*": "H to 3 Rh"}, "along_the_path": {"before": {"eV_against_the_top_on_the_structures_mesh": -0.06, "parting_B1–H4_Å": 1.45, "bonded": "B to 3 Rh; H to 1 Rh (×2)"}, "top": {"eV_against_the_top_on_the_structures_mesh": 0.0, "parting_B1–H4_Å": 2.01, "bonded": "B to 3 Rh; H to 1 Rh (×2)"}, "after": {"eV_against_the_top_on_the_structures_mesh": -0.22, "parting_B1–H4_Å": 2.73, "bonded": "B to 3 Rh; H to 1 Rh; H to 3 Rh"}}, "at_the_top": {"bonds_to_the_slab_Å": {"B1–Rh(s)": [2.08, 2.13, 2.13], "H2–Rh(s)": [1.65], "H4–Rh(s)": [1.58]}, "own_bonds_Å": {"B1–H2": 1.47, "B1–H3": 1.2}, "bader_charge_e": 0.11, "bader_charges_e": {"B1": 0.89, "H2": -0.2, "H3": -0.55, "H4": -0.03}, "work_function_eV": {"the_layer_alone": 4.37, "with_it": 4.39}, "wavenumbers_cm-1": "220i 296 339 348 451 518 554 778 981 1785 2013 2514", "to_the_nearest_spectators_Å": ["H3–H(l) 2.21", "H4–O(l) 2.70", "B1–O(l) 3.77"], "structure_Å": "B1 0.00 0.00 1.30; H2 0.14 1.44 1.53; H3 -0.21 -0.32 2.44; H4 1.69 -1.10 1.41; Rh(s) -1.38 -0.73 -0.15; Rh(s) 1.34 -0.77 -0.09; Rh(s) -0.02 1.60 -0.10; H(l) -2.36 0.03 2.77; O(l) 4.30 -0.67 1.93; O(l) -1.55 -3.43 1.57"}}, "notes": ["Some of the clean face's values are from a cell of another width."], "doubts": ["The barrier to getting through the layer from the gas has no estimate here, and may be what limits this step."], "run_times": ["a search for a fragment's layers with the learned potential PET-MAD (226 atoms): 5,466 s on 16 vCPUs (AMD EPYC).", "anneals by molecular dynamics, and relaxations with a learned potential, and not DFT (142 atoms): 129 s on one shared H100.", "relaxations with a learned potential, and not DFT (142 atoms): 2 s on one shared H100.", "rev-vdW-DF2 relaxation of a slab in our DFT code, 4 runs (142 atoms): 173 to 250 s each on 16 vCPUs (AMD EPYC).", "a run of our DFT code that needed more memory (142 atoms): 953 s on 16 vCPUs (AMD EPYC).", "rev-vdW-DF2 single point on a slab in our DFT code, with a search for lower electronic states (142 atoms): 484 s on 32 vCPUs (AMD EPYC).", "a search for a fragment's poses with the learned potential PET-MAD (104 atoms): 217 s on 16 vCPUs (AMD EPYC).", "a search for a step's saddles with the learned potential PET-MAD, 2 runs (104 to 146 atoms): 750 to 1,788 s each on 16 vCPUs (AMD EPYC).", "a search for a fragment's poses among spectators with the learned potential PET-MAD (146 atoms): 884 s on 16 vCPUs (Intel Xeon).", "rev-vdW-DF2 search for a saddle and its ends in our DFT code, with the learned potential PET-MAD choosing the steps (146 atoms): 2,195 s on 16 vCPUs (Intel Xeon).", "rev-vdW-DF2 single point on a slab in our DFT code, with a search for lower electronic states, 3 runs (142 to 146 atoms): 87 to 2,058 s each on 16 vCPUs (AMD EPYC, Intel Xeon).", "r²SCAN+rVV10 single point on a slab in our DFT code, with a search for lower electronic states, 2 runs (142 to 146 atoms): 452 to 516 s each on 16 vCPUs (AMD EPYC).", "optB88-vdW single point on a slab in our DFT code, with a search for lower electronic states, 2 runs (142 to 146 atoms): 134 to 153 s each on 16 vCPUs (AMD EPYC).", "RPBE single point on a slab in our DFT code, with a search for lower electronic states, 2 runs (142 to 146 atoms): 129 to 143 s each on 16 vCPUs (AMD EPYC, Intel Xeon).", "rev-vdW-DF2 force constants of an adsorbate by finite differences in our DFT code (146 atoms): 2,551 s on 16 vCPUs (Intel Xeon)."]}